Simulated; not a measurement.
{"formula": "LaIr2Si4", "space_group": "Pnma", "property": "electric field gradients and quadrupole couplings", "method": {"name": "r²SCAN", "program": "dft", "known_error": "These runs use's own PAW data, which differ from the ground state's."}, "notes": ["The gradients are for atoms at rest. Vzz is the tensor's principal value of largest size. A coupling is the size of eQVzz/h, for the isotope's tabulated quadrupole moment Q (Stone, IAEA, INDC(NDS)-0833, 2021). A site's number counts its element's sites in the structure's order.", "Spin–orbit coupling is left out, which can move the gradients at and beside Ir. In our tests it moved some heavy elements' by next to nothing, and Bi's in Bi₂Se₃ by over half."], "caution": "Some of these results are doubtful; see the notes after them.", "structure": {"cell": {"a": 16.976, "b": 4.205, "c": 6.492}, "sites": [["La", "4c", 0.1409, 0.25, 0.0116], ["Ir", "4c", 0.21, 0.25, 0.4929], ["Ir", "4c", 0.4674, 0.25, 0.2442], ["Si", "4c", 0.0649, 0.25, 0.5362], ["Si", "4c", 0.3034, 0.25, 0.7909], ["Si", "4c", 0.3205, 0.25, 0.1866], ["Si", "4c", 0.4707, 0.25, 0.6401]], "relaxed_in": "r²SCAN", "starting_structure": "a calculated one from the Alexandria database"}, "values": {"sites": {"La": {"Vzz_1e21_V_per_m2": 5.48, "asymmetry": 0.14, "isotope": "139La", "quadrupole_coupling_size_MHz": 27.3, "highest_NQR_line_MHz": 5.84}, "Ir1": {"Vzz_1e21_V_per_m2": 9.01, "asymmetry": 0.54, "Vzz_axis": "at 23° to its shortest bond (to Si)", "isotope": "191Ir", "quadrupole_coupling_size_MHz": 178, "highest_NQR_line_MHz": 93.1}, "Ir2": {"Vzz_1e21_V_per_m2": -9.18, "asymmetry": 0.57, "Vzz_axis": "along b", "isotope": "191Ir", "quadrupole_coupling_size_MHz": 181, "highest_NQR_line_MHz": 95.3}, "Si1": {"Vzz_1e21_V_per_m2": -1.76, "asymmetry": 0.04}, "Si2": {"Vzz_1e21_V_per_m2": 4.27, "asymmetry": 0.26}, "Si3": {"Vzz_1e21_V_per_m2": 3.17, "asymmetry": 0.13}, "Si4": {"Vzz_1e21_V_per_m2": 4.79, "asymmetry": 0.44}}}, "ground_state": {"method": "r²SCAN", "program": "dft", "energy_above_hull_meV_per_atom": 105, "magnetic_order": "none"}, "notes_on_the_results": {"notes": ["At Ir1, a coarser mesh of k-points changes the gradient by 8%.", "By Löwdin's projections in the DFT code, Ir1's d orbitals hold 8.05 electrons, and dxy + dx²−y² − (dxz + dyz)/2 − dz² is −0.04, with z along the axis of Vzz; Ir2's d orbitals hold 8.05 electrons, and dxy + dx²−y² − (dxz + dyz)/2 − dz² is +0.03, with z along the axis of Vzz. These counts move charge from anions to cations, so they compare only between sites with like neighbours, and to about 0.03 electron. A positive imbalance makes Vzz more positive, but uneven p orbitals, which aren't counted, often outweigh it.", "The gradient at Ir1 and Ir2 is less sure than the known error says.", "At La, Si1, Si2, Si3 and Si4, a coarser mesh of k-points may change the gradient by up to a quarter, or by 0.04 × 10²¹ V/m² where it is small."]}, "run_times": {"this_property": ["r²SCAN single point with electric field gradients (28 atoms, 216 k-points): 3.3 min on 4 vCPUs (Intel Xeon).", "r²SCAN single point with electric field gradients on a coarser k-mesh as a check (28 atoms, 120 k-points): 54 s on 4 vCPUs (Intel Xeon).", "r²SCAN single point (28 atoms, 192 k-points): 53 s on 16 vCPUs (Intel Xeon).", "Together these used 31 vCPU-minutes."]}}